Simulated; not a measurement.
{"formula": "Na2CuSiS4", "space_group": "I-4", "property": "refractive index and optical absorption", "method": {"name": "r²SCAN by independent particles, moved to HSE06's gap, without excitons, local fields, phonons or spin–orbit coupling", "program": "dft", "known_error": "We have no test on magnets, and in our tests on 54 other crystals with direct gaps over 1.2 eV, it missed the refractive index measured below the gap by 3% on average."}, "notes": ["The onsets share the error of HSE06's gap. In our tests on 44 magnetic insulators of 3d metals, HSE06 missed the measured gap, mostly an edge of absorption, by 0.7 eV on average, and was usually too wide.", "Coordinates of k are in the reciprocal axes of the conventional cell.", "The remaining notes are on the crystal's structure and ground state.", "r²SCAN can choose the wrong magnetic order, or give one to a crystal that really has none."], "caution": "Some of these results are doubtful; see the notes after them.", "values": {"refractive_index_at_long_wavelengths": 2.39, "electronic_permittivity": 5.7, "refractive_index_at_589_nm": 2.56, "refractive_index_at_589_nm_by_polarisation": {"across c": 2.88, "along c": 1.77}, "birefringence_at_long_wavelengths": 0.191, "birefringence_at_589_nm": 1.111, "abbe_number": null, "onset_of_direct_absorption_at_1_per_μm_eV": 1.84, "onset_above_band_gap_eV": 0.35, "onset_of_direct_absorption_at_10_per_μm_eV": 1.89, "direct_absorption_at_589_nm_per_μm": 33, "efficiency_of_an_ideal_solar_cell_0.5_μm_thick_by_direct_absorption_percent": 20.2}, "structure": {"cell": {"a": 6.546, "c": 7.656}, "sites": [["Na", "2a", 0, 0, 0], ["Na", "2c", 0, 0.5, 0.25], ["Cu", "2b", 0, 0, 0.5], ["Si", "2d", 0, 0.5, 0.75], ["S", "8g", 0.169, 0.2791, 0.6048]], "relaxed_in": "r²SCAN", "starting_structure": "a calculated one from the Open Quantum Materials Database"}, "ground_state": {"method": "r²SCAN", "program": "dft", "energy_above_hull_meV_per_atom": 42, "magnetic_order": "ferromagnetic"}, "notes_on_the_results": {"notes": ["Every transition is moved up by 1.04 eV, which makes the least direct gap 1.84 eV, as in HSE06. The band gap in HSE06 is 1.49 eV, and without phonons nothing is absorbed between the two.", "The transition across r²SCAN's least direct gap, at a point near k = (0.19, 0.63, 0), is weak: its Kane energy 2|p|²/m is 0.25 eV, as a mean over polarisations (0.11 across c and 0.52 along c). No transition at that point up to 3.0 eV higher has a mean Kane energy of 1 eV. But absorption is strong just above that gap, so the transition across the least direct gap doesn't describe the edge.", "Up to 9 eV, the mean ε₂, smoothed by 0.1 eV, has 5 peaks, of which the lowest in energy and the most prominent are 7.0 at 2.1 eV, 3.3 at 2.8 eV, 7.5 at 6.8 eV and 7.5 at 7.6 eV.", "Light of 589 nm lies above the direct gap, so the index there is the real part of a complex one, which we haven't tested and which can change fast with the wavelength. The mean index doesn't rise from 656 nm to 486, where it is 3.44 and 2.30, so it has no Abbe number.", "Sunlight (AM1.5G) offers 29.5 mA/cm² above the band gap of 1.49 eV, of which a film 500 nm thick on a mirror, with no reflection at its front, absorbs 18.6 by direct transitions. With only the radiative loss of a perfect absorber with that gap, a film's efficiency would be 20.2%. With so indirect a gap a real film also absorbs with a phonon's help, as silicon does, and could be far more efficient. That is as uncertain as the absorption near the edge.", "The shift exceeds the gap that it corrects, so the strength of the absorption near the edge is uncertain. Where that absorption is strong, the index is uncertain too, even at long wavelengths. In a magnet one shift for all transitions is crude, and those within an ion's own shell, which colour many such crystals, are missing.", "The remaining notes are on the crystal's structure and ground state.", "Without a U, the gap in r²SCAN of a compound with moments on an open d shell can be several times too narrow."]}, "run_times": {"this_property": ["HSE06 single point with band energies (8 atoms, 4×4×4 k-mesh, bands at 4 k-points, spin-polarised): 35 s on 16 vCPUs (Intel Xeon).", "r²SCAN single point with independent-particle optics (8 atoms, 256 k-points, 65 bands, k·p interpolation between the k-points, spin-polarised): 67 s on 4 vCPUs (Intel Xeon).", "r²SCAN single point with independent-particle optics (8 atoms, 256 k-points, 1 k-point for the optics, 12 empty bands, spin-polarised): 51 s on 4 vCPUs (Intel Xeon).", "Together these used 17 vCPU-minutes."]}}